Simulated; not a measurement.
{"formula": "ZnSnGe2O6", "space_group": "C2/c", "property": "refractive index and optical absorption", "method": {"name": "r²SCAN by independent particles, moved to HSE06's gap, without excitons, local fields, phonons or spin–orbit coupling", "program": "dft", "known_error": "In our tests on 54 crystals with direct gaps over 1.2 eV, it missed the refractive index measured below the gap by 3% on average, while Abbe numbers were about a quarter too high, and absorption near the edge was often only half the measured."}, "notes": ["The onsets share the error of HSE06's gap. In our tests on 31 oxides and halides of Zn, Cd, Ga, In, Ge, Sn or Sb, HSE06's gap was nearly always narrower than the measured one, by 0.55 eV on average.", "Coordinates of k are in the reciprocal axes of the conventional cell.", "The remaining notes are on the crystal's structure and ground state.", "The gap in r²SCAN is typically 20 to 30% too narrow, by our tests."], "caution": "The crystal's structure or ground state is in some doubt; see the notes after the results.", "values": {"refractive_index_at_long_wavelengths": 1.9, "electronic_permittivity": 3.62, "refractive_index_at_589_nm": 1.97, "refractive_index_at_589_nm_by_polarisation": {"along b": 1.92, "at 12° from a": 1.95, "at 32° from c": 2.02}, "birefringence_at_long_wavelengths": 0.09, "birefringence_at_589_nm": 0.097, "abbe_number": 18, "onset_of_direct_absorption_at_1_per_μm_eV": 3.43, "onset_above_band_gap_eV": 0.1, "onset_of_direct_absorption_at_10_per_μm_eV": 3.97, "direct_absorption_at_589_nm_per_μm": 0, "efficiency_of_an_ideal_solar_cell_0.5_μm_thick_by_direct_absorption_percent": 1.5}, "structure": {"cell": {"a": 10.975, "b": 10.088, "c": 5.618, "beta": 109.67}, "sites": [["Zn", "4e", 0, 0.2184, 0.25], ["Sn", "4e", 0, 0.6465, 0.25], ["Ge", "8f", 0.2248, 0.0963, 0.7035], ["O", "8f", 0.0856, 0.1956, 0.61], ["O", "8f", 0.1366, 0.3129, 0.1521], ["O", "8f", 0.211, 0.0338, 0.4006]], "relaxed_in": "r²SCAN", "starting_structure": "a calculated one from the Alexandria database"}, "ground_state": {"method": "r²SCAN", "program": "dft", "energy_above_hull_meV_per_atom": 106, "magnetic_order": "none"}, "notes_on_the_results": {"notes": ["Every transition is moved up by 0.69 eV, which makes the least direct gap 3.42 eV, as in HSE06. The band gap in HSE06 is 3.32 eV, and without phonons nothing is absorbed between the two.", "The transition across r²SCAN's least direct gap, at a point near k = (0.51, 0, −0.01), is weak: its Kane energy 2|p|²/m is 0.42 eV, as a mean over polarisations. The first transition at that point whose mean Kane energy is 1 eV or more lies 1.32 eV higher.", "Some polarisation reaches 1 per μm at 3.42 eV, and at 3.62 eV all of them do, a spread of 0.20 eV. The first polarisation lies along b and the last at 53° from a, 90° apart.", "Up to 10 eV, the mean ε₂, smoothed by 0.1 eV, has peaks of 2.5 at 4.5 eV, 3.6 at 6.5 eV and 3.0 at 7.2 eV.", "The remaining notes are on the crystal's structure and ground state.", "Learned potentials relaxed some other structures of this formula and put them higher, and DFT didn't calculate them, so one may still be lower."]}, "run_times": {"this_property": ["HSE06 single point with band energies (20 atoms, 36 k-points, bands at 6 k-points): 30 s on 16 vCPUs (AMD EPYC).", "r²SCAN single point with independent-particle optics (20 atoms, 60 k-points, 30-point k-mesh for the optics, 152 bands, k·p interpolation between the k-points): 68 s on 4 vCPUs (AMD EPYC).", "r²SCAN single point with independent-particle optics (20 atoms, 60 k-points, 1 k-point for the optics, 33 empty bands): 29 s on 4 vCPUs (AMD EPYC).", "Together these used 14 vCPU-minutes."]}}